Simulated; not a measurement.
{"formula": "Tb5NiPb3", "space_group": "P6_3/mcm", "property": "electric field gradients and quadrupole couplings", "method": {"name": "r²SCAN", "program": "our DFT code", "known_error": "In our tests on 74 crystals, 83 quadrupole couplings of various elements lay typically 10% from the measured ones, and within 25% four times in five, though small ones can be far off."}, "notes": ["The gradients are for atoms at rest. Vzz is the tensor's principal value of largest size. A coupling is the size of eQVzz/h, for the isotope's tabulated quadrupole moment Q (Stone, IAEA, INDC(NDS)-0833, 2021). A site's number counts its element's sites in the structure's order.", "Spin–orbit coupling is left out, which can move the gradients at and beside Pb. In our tests it moved some heavy elements' by next to nothing, and Bi's in Bi₂Se₃ by over half.", "The gradient at Ni is less sure than the known error says. In our repeats of gradients over 0.3 × 10²¹ V/m² that passed our other checks, our DFT code's and VASP's sizes differed by over a quarter at 17 of 48 sites of Ni and 12 of 44 of Ir, against 4% of all others.", "We haven't compared a gradient at Pb with measurement, so the known error doesn't cover it.", "In our tests on five metals of lanthanides with 4f in the core, each relaxed in both codes, our DFT code's and VASP's gradients at atoms other than the lanthanide and Pt differed by up to a quarter, and small ones and their asymmetries by more.", "Any hyperfine field from the 4f moments of Tb is left out.", "The remaining notes are on the crystal's structure and ground state.", "Tb is calculated as trivalent, with its 4f electrons held in the core, so their moment and levels are left out. Its PAW file is pslibrary's, regenerated with an added f projector that was set by agreement with VASP.", "The ground state's values with spin–orbit coupling are our DFT code's without it, plus the changes that VASP finds in r²SCAN, since our DFT code can't add it with our PAW files that hold 4f electrons in the core."], "caution": "Some of these results are doubtful; see the notes after them.", "structure": {"cell": {"a": 9.138, "c": 6.748}, "sites": [["Tb", "4d", "1/3", "2/3", 0], ["Tb", "6g", 0.2372, 0, 0.25], ["Ni", "2b", 0, 0, 0], ["Pb", "6g", 0.6, 0, 0.25]], "relaxed_in": "r²SCAN", "starting_structure": "a calculated one from the Materials Project"}, "values": {"sites": {"Tb1": {"Vzz_1e21_V_per_m2": null}, "Tb2": {"Vzz_1e21_V_per_m2": null}, "Ni": {"Vzz_1e21_V_per_m2": -2.12, "asymmetry": 0.0, "Vzz_axis": "along c", "isotope": "61Ni", "quadrupole_coupling_size_MHz": 8.31, "highest_NQR_line_MHz": 4.15}, "Pb": {"Vzz_1e21_V_per_m2": 29.9, "asymmetry": 0.31}}}, "ground_state": {"method": "r²SCAN", "program": "our DFT code", "energy_above_hull_meV_per_atom": 18, "magnetic_order_without_4f_moments": "none"}, "notes_on_the_results": {"notes": ["In 10²¹ V/m², Vzz comes out as −0.3 (asymmetry 0.00) at Tb1 and +6.84 (asymmetry 0.67) at Tb2. That isn't given as a value, since the 4f electrons are frozen as a round shell, which leaves out their own gradient.", "By Löwdin's projections, Ni's d orbitals hold 8.91 electrons, and dxy + dx²−y² − (dxz + dyz)/2 − dz² is +0.04, with z along the axis of Vzz. These counts move charge from anions to cations, so they compare only between sites with like neighbours, and to about 0.03 electron. A positive imbalance makes Vzz more positive, but uneven p orbitals, which aren't counted, often outweigh it.", "At Pb, a coarser mesh of k-points may change the gradient by up to a quarter, or by 0.04 × 10²¹ V/m² where it is small."]}, "run_times": {"this_property": ["Our DFT code, r²SCAN single point with electric field gradients, 2 runs (18 atoms): 24 s (288 k-points) and 34 s (490 k-points) on 16 vCPUs (AMD EPYC).", "Our DFT code, r²SCAN single point (18 atoms, 288 k-points): 34 s on 16 vCPUs (AMD EPYC).", "Together these used 25 vCPU-minutes."]}}